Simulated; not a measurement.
{"reaction": "TaCl4(Me-amd) → TaCl4 + Me-amd", "what": "Loss of Me-amd from tetrachloro(N,N'-dimethylacetamidinato)tantalum as a radical, in the gas", "ligands": {"Me-amd": "N,N'-dimethylacetamidinato"}, "about": "Each species is calculated as one uncharged molecule in vacuum, in its lowest form found, whatever its form in a real solid, liquid or vapour. Molecules are chosen to fill series, and some have never been made.", "series": ["Loss of X from TaCl4X as a radical, in the gas"], "method": {"program": "The DFT code, in Gaussian basis sets, with all electrons and scalar relativity (X2C).", "structures": "Shapes, conformers and spins were searched with the learned potential OrbMol-v2. The lowest few of each spin were then relaxed in PBE0-D3(BJ), which also gave the harmonic vibrations. That used x2c-TZVPPall on C and H, and the energies' basis on other atoms.", "energies": "Single points on those structures, each with a search for lower electronic states, in x2c-TZVPPall (quadruple zeta from K on) with added diffuse functions, and with no counterpoise correction. Open shells are unrestricted, and so is a singlet where that lowers it. Each species has the spin that is lowest in ωB97M-V, which is the main method. ωB97M(2) is a double hybrid. Its second-order term can fail badly for a partly filled d shell, above all in the first row.", "CCSD(T)": "On restricted Hartree–Fock orbitals, in x2c-TZVPPall, plus MP2's change on going to x2c-QZVPPall with added diffuse functions. Hf to Hg instead have cc-pwCVTZ-PP and cc-pwCVQZ-PP, with core potentials. The valence is correlated, with any shells just under it, and the rest is frozen. It isn't extrapolated to a complete basis. Where CCSD(T)'s reference wasn't Hartree–Fock's lowest determinant, both runs of MP2 kept that reference, by maximum overlap. ", "thermal_terms": "An ideal gas at 1 bar, of rigid rotors with PBE0-D3(BJ)'s unscaled harmonic vibrations. The entropy of modes under about 100 cm⁻¹ is damped by Grimme's formula. Only one conformer counts, so entropies and free energies of floppy molecules are rough. All the methods share these terms, and the spin–orbit shift.", "charges_and_bond_orders": "Intrinsic charges and spin populations come from the DFT code's own form of intrinsic atomic orbitals, and bond orders are Wiberg–Mayer indices in similar orbitals.", "spin_orbit_coupling": "Its shift is that of self-consistent two-component PBE0, in a triple-zeta basis with spin–orbit core potentials on heavy atoms. A light degenerate radical has its first-order lowering instead, and a free F, Cl or Br atom has its hydride's shift plus that lowering (an atom's from the DFT code's built-in PBE atom)."}, "check_against_measurements": "This reaction counts as unchecked, as the check had too few cases like it. On 30 measured transition metals' bond enthalpies (nearly all to F, Cl or methyl, and none of them to Zr or Hf), ωB97M-V is off by a mean of 18 kJ/mol (4.8%), and passes the marks that were set beforehand.", "check_of_the_search": "Of 139 random reactions that were searched again, with 2.5 times the effort and other random starts, 0 of 263 species and 2 of 32 saddles came out over 4 kJ/mol lower. The largest fall in a barrier was 41 kJ/mol (13%). The reaction enthalpies moved by a mean of 0.1 kJ/mol (0.04%). That leaves out 1 whose repeat hadn't ended.", "doubts": ["Some of these results are doubtful; see the notes after them."], "products_less_reactants": {"enthalpy_at_298_K_kJ_per_mol": {"ωB97M-V": 375.0, "PBE0-D3(BJ)": 373.1, "r²SCAN-D4": 367.3, "ωB97M(2)": 400.2, "CCSD(T)": 393.9}, "agreement": "The 5 values agree on its sign. They span 33 kJ/mol, or 9% of ωB97M-V's.", "its_parts_kJ_per_mol": {"ωB97M-V electronic energy": 391.3, "spin–orbit shift": -3.3, "PBE0-D3(BJ) zero-point energy": -12.3, "heating to 298 K": -0.7}, "PBE0-D3(BJ)_entropy_at_298_K_J_per_mol_K": 192, "ωB97M-V_Gibbs_energy_at_1_bar_kJ_per_mol": {"298 K": 318, "500 K": 276, "700 K": 235}, "D3(BJ)_dispersion's_part_of_PBE0's_value_kJ_per_mol": 28.6}, "the_broken_bond_in_PBE0-D3(BJ)": {"ligand": "Me-amd", "binds": "by 2 of its 2 possible donor atoms", "distances_Å": {"Ta–N": [2.117, 2.12]}, "sum_of_those_bonds'_orders": 1.24, "ligand's_intrinsic_charge_e": -0.05, "ligand's_Bader_charge_e": -0.39, "electronic_energy_to_part_the_unrelaxed_fragments_kJ_per_mol": 528, "their_relaxation_afterwards_kJ_per_mol": {"the rest": -95, "the ligand": -44}}, "ceilings_on_the_rate": {"method": "A rough ceiling, as no path was searched: the equilibrium constant, times the rate at which the two products would rejoin if every collision of hard spheres 5 Å across did so, and at most kT/h. A barrier to rejoining, a change of spin or the need to line up makes the real rate lower, perhaps by powers of ten. It's the forward rate alone, in the high-pressure limit, so a small molecule at a reactor's pressure can be far slower, and a surface far faster. The rates aren't checked against measurements, and an error of 10 kJ/mol changes one 8-fold at 300 °C. The methods share their entropies, whose error can be tenfold too, and isn't in the spread.", "200 °C": {"log10_of_the_rate_per_s": {"ωB97M-V": -21.5, "PBE0-D3(BJ)": -21.2, "r²SCAN-D4": -20.6, "ωB97M(2)": -24.2, "CCSD(T)": -23.5}, "spread_across_methods_in_powers_of_ten": 3.6, "in_ωB97M-V": {"set_by": "the products' parting", "ΔH_kJ_per_mol": 373, "log10_of_the_prefactor_of_exp(−ΔH/RT)_per_s": 19.7}}, "300 °C": {"log10_of_the_rate_per_s": {"ωB97M-V": -14.2, "PBE0-D3(BJ)": -14.0, "r²SCAN-D4": -13.5, "ωB97M(2)": -16.5, "CCSD(T)": -15.9}, "spread_across_methods_in_powers_of_ten": 3.0, "in_ωB97M-V": {"set_by": "the products' parting", "ΔH_kJ_per_mol": 372, "log10_of_the_prefactor_of_exp(−ΔH/RT)_per_s": 19.7}}, "400 °C": {"log10_of_the_rate_per_s": {"ωB97M-V": -9.1, "PBE0-D3(BJ)": -8.9, "r²SCAN-D4": -8.5, "ωB97M(2)": -11.1, "CCSD(T)": -10.6}, "spread_across_methods_in_powers_of_ten": 2.6, "in_ωB97M-V": {"set_by": "the products' parting", "ΔH_kJ_per_mol": 371, "log10_of_the_prefactor_of_exp(−ΔH/RT)_per_s": 19.7}}}, "species": [{"species": "TaCl4(Me-amd)", "name": "tetrachloro(N,N'-dimethylacetamidinato)tantalum", "formula": "C4H9Cl4N2Ta", "spin": "singlet", "starts_relaxed": {"by the learned potential": 24, "by DFT, until clearly higher": 1}, "in_PBE0-D3(BJ)": {"bonds_to_the_centre": [{"ligand": "Cl", "count": 2, "distances_Å": {"Ta–Cl": 2.311}, "bond_order": 0.95, "relaxed_force_constant_N_per_m": 221, "ligand's_intrinsic_charge_e": -0.32}, {"ligand": "Cl", "count": 2, "distances_Å": {"Ta–Cl": 2.344}, "bond_order": 0.87, "relaxed_force_constant_N_per_m": 183, "ligand's_intrinsic_charge_e": -0.37}, {"ligand": "Me-amd", "count": 1, "binds": "by 2 of its 2 possible donor atoms", "distances_Å": {"Ta–N": [2.117, 2.12]}, "sum_of_those_bonds'_orders": 1.24, "ligand's_intrinsic_charge_e": -0.05}], "angles_degrees": {"Cl–Ta–Cl": [90, 91, 115, 179], "Cl–Ta–N": [88, 90, 91, 92, 153], "N–Ta–N": [61]}, "centre's_charge_e": {"intrinsic": 1.42, "Bader": 2.72}, "dipole_moment_D": 6.89, "highest_filled_level_eV": -7.2, "orbital_gap_eV": 4.29, "zero_point_energy_kJ_per_mol": 359.0, "entropy_at_298_K_J_per_mol_K": 552, "strongest_harmonic_infrared_bands_[cm⁻¹,km/mol]": [[346, 172], [368, 171], [1293, 130], [1585, 210], [1598, 122]], "atoms_Å": "Ta 0.000 0.000 0.000; Cl -0.344 1.990 1.122; Cl 2.019 0.824 -0.860; Cl -2.031 -0.838 0.804; Cl 1.150 -1.611 1.190; C -1.849 1.810 -2.111; N -1.033 0.695 -1.716; C -0.803 -0.387 -2.440; C -1.219 -0.606 -3.847; N -0.124 -1.251 -1.703; C 0.470 -2.467 -2.179; H -1.548 2.205 -3.085; H -2.908 1.539 -2.150; H -1.732 2.603 -1.376; H -1.793 -1.531 -3.927; H -0.337 -0.710 -4.481; H -1.824 0.218 -4.215; H 1.495 -2.295 -2.522; H -0.107 -2.897 -3.001; H 0.505 -3.192 -1.367"}}, {"species": "TaCl4", "name": "tantalum tetrachloride", "formula": "Cl4Ta", "spin": "doublet", "⟨S²⟩_in_ωB97M-V": 0.752, "starts_relaxed": {"by the learned potential": 16, "by DFT, until clearly higher": 5}, "in_PBE0-D3(BJ)": {"bonds_to_the_centre": [{"ligand": "Cl", "count": 4, "distances_Å": {"Ta–Cl": 2.266}, "bond_order": 1.06, "relaxed_force_constant_N_per_m": 278, "ligand's_intrinsic_charge_e": -0.29}], "angles_degrees": {"Cl–Ta–Cl": [103, 124]}, "centre's_charge_e": {"intrinsic": 1.15, "Bader": 2.23}, "centre's_intrinsic_spin_population": 0.91, "dipole_moment_D": 0.0, "highest_filled_level_eV": -5.84, "orbital_gap_eV": 2.72, "zero_point_energy_kJ_per_mol": 12.6, "entropy_at_298_K_J_per_mol_K": 382, "strongest_harmonic_infrared_bands_[cm⁻¹,km/mol]": [[107, 7], [392, 58], [406, 204]], "atoms_Å": "Ta 0.000 0.000 0.000; Cl 0.661 -1.938 -0.971; Cl 1.082 1.975 -0.246; Cl 0.254 -0.437 2.209; Cl -1.998 0.399 -0.992"}}, {"species": "Me-amd", "name": "the neutral radical of the N,N'-dimethylacetamidinato ligand", "formula": "C4H9N2", "smiles": "C[N]C(C)=NC", "spin": "doublet", "⟨S²⟩_in_ωB97M-V": 0.786}], "notes_on_the_results": {"doubts": ["The DFT code warned of Me-amd in CCSD(T) (reference not lowest), so that method's value is less sure."]}, "run_times": ["search over shapes, conformers and spins, with the learned potential OrbMol-v2, 3 runs (5 to 20 atoms): 55 to 78 s each on 4 vCPUs (AMD EPYC).", "PBE0-D3(BJ) relaxations and vibrations, in the DFT code (20 atoms): 470 s on 16 vCPUs (AMD EPYC).", "single points in four functionals, with PBE0's charges and bond orders, in the DFT code (20 atoms): 200 s on 16 vCPUs (AMD EPYC).", "PBE0-D3(BJ) relaxations and vibrations, in the DFT code, 2 runs (5 to 15 atoms): 69 to 1,761 s each on 4 vCPUs (AMD EPYC).", "single points in four functionals, with PBE0's charges and bond orders, in the DFT code, 2 runs (5 to 15 atoms): 68 to 140 s each on 4 vCPUs (AMD EPYC).", "PBE0 single points without and with spin–orbit coupling, in the DFT code (20 atoms): 47 s on 8 vCPUs (AMD EPYC).", "CCSD(T) in a triple-zeta basis, and MP2 in a quadruple-zeta one, in the DFT code (20 atoms): 40 s on one H200.", "PBE0 single points without and with spin–orbit coupling, in the DFT code, 2 runs (5 to 15 atoms): 29 to 47 s each on 4 vCPUs (AMD EPYC).", "CCSD(T) in a triple-zeta basis, and MP2 in a quadruple-zeta one, in the DFT code, 3 runs (5 to 15 atoms): 214 to 522 s each on 16 vCPUs (AMD EPYC).", "PBE0-D3(BJ) single points of the two unrelaxed fragments, in the DFT code (5 atoms): 25 s on 8 vCPUs (AMD EPYC)."]}